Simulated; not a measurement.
{"formula": "PtV3O9", "space_group": "C2/c", "property": "magnetic moments under pressure", "method": {"name": "r²SCAN, from cells of slightly less and more volume with the shape and atoms relaxed, at 0 K", "program": "dft", "known_error": "In our tests of r²SCAN on three strongly magnetic metals, the net moment's fall with pressure was within 12% of the measured one in two of them, but three times too small in YFe₂, and in 29 crystals whose d ln m/d ln V was 1 or more, another meta-GGA found no magnetic order in half, and typically differed by a factor of two in the rest."}, "notes": ["The values leave out spin–orbit coupling.", "The remaining notes are on the crystal's structure and ground state.", "Without a U, r²SCAN can turn an insulating oxide or halide with moments into a metal.", "r²SCAN can give a metal moments that are too large, or that the real one lacks, and can choose the wrong order."], "caution": "The crystal's structure or ground state is in some doubt; see the notes after the results.", "structure": {"cell": {"a": 13.905, "b": 7.009, "c": 9.99, "beta": 126.4}, "sites": [["Pt", "4c", 0.25, 0.25, 0], ["V", "4e", 0, 0.4775, 0.25], ["V", "8f", 0.1231, 0.1014, 0.1844], ["O", "4a", 0, 0, 0], ["O", "8f", 0.0761, 0.3291, 0.2015], ["O", "8f", 0.0977, 0.3865, 0.9173], ["O", "8f", 0.1576, 0.035, 0.8458], ["O", "8f", 0.2391, 0.1263, 0.1745]], "relaxed_in": "r²SCAN", "starting_structure": "a calculated one from the Alexandria database"}, "values": {"log_moment_slope_with_log_volume": 0.09, "hydrostatic_bulk_modulus_GPa": 40.7}, "ground_state": {"method": "r²SCAN", "program": "dft", "energy_above_hull_meV_per_atom": 55, "magnetic_order": "ferromagnetic", "kind_of_order_is_decided_in_this_method": false}, "notes_on_the_results": {"notes": ["With 2% less and more volume (steps of 0.02 in ln V), and the shape and atoms relaxed, in the same magnetic order, the pressure changes by +0.82 and −0.81 GPa, which is a bulk modulus of 40.7 GPa. Each 1% of volume changes a by 0.41%, b by 0.07% and c by 0.48%, and the angles too.", "The integral of the spin density's size, which is 0.09 μB per atom, changes by −0.18% when squeezed and by +0.18% when stretched, so d ln m/d ln V is 0.09. The net moment changes by −0.006 and +0.007 μB per formula unit.", "The remaining notes are on the crystal's structure and ground state.", "The search of magnetic orders also led to another form, with space group P-1 and 16.03 Å³ per atom, which is 14 meV per atom lower, and which the energy above the hull doesn't count.", "The magnetic order is undecided, since the lowest states are too close to rank with confidence.", "The ground state's Fermi level lies about 0.8 eV above a gap of about 0.8 eV, with 2 electrons between them for every 26 atoms."]}, "run_times": {"this_property": ["r²SCAN relaxation in a fixed cell, 9 runs (26 atoms, 245 k-points, spin-polarised): from 88 s (5 steps) to 3.1 min (6 steps) on 16 vCPUs, summing to 20 min."]}}